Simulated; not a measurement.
{"formula": "Ba2GaSn3", "space_group": "Cm", "property": "surface energy and work function", "of": {"face": "(0 0 1)", "terminations": ["Sn, with Ba at 0.91 Å beneath it as cut", "Ga, with Ba at 0.87 Å beneath it as cut"]}, "method": {"name": "r²SCAN on a slab", "program": "dft", "known_error": "In our r²SCAN tests, work functions were 0.2 eV too low on average and up to 0.7 (37 faces of 16 crystals), and five elements' mean surface energies within 21% of measurement; compounds' are untested."}, "notes": ["The surface stress is rough: in our test on one face of a metal, it went from 0.8 to 1.9 N/m with the mesh and the thickness.", "The cut breaks 9.5 Ba–Sn (3.51 to 4.00 Å), 6.4 Ba–Ga (3.46 Å) and 3.2 Ga–Sn (2.75 Å) bonds per nm², for the two new faces together.", "The slab's two sides differ, so its energy and stress are their means, and any pair of numbers is in the order of the terminations.", "The slab is bare and stoichiometric. A learned potential (PET-OMat) chose its cut and starting positions, from which r²SCAN relaxed it, with its middle held. A reconstruction may have been missed, and no other thickness was tried.", "The values leave out spin–orbit coupling."], "caution": "Some of these results are doubtful; see the notes after them.", "values": {"mean_surface_energy_J_per_m2": 0.47, "work_function_eV": [3.4, 3.13], "mean_tensile_surface_stress_averaged_over_directions_N_per_m": 0.8, "outer_atoms_move_out_from_slab_middle_A": [{"Sn": -0.2}, {"Ga": -0.55}]}, "structure": {"cell": {"a": 13.53, "b": 4.649, "c": 8.065, "beta": 126.5}, "sites": [["Ba", "2a", 0, 0, 0], ["Ba", "2a", 0.4919, 0, 0.4991], ["Ga", "2a", 0.192, 0, 0.8651], ["Sn", "2a", 0.2842, 0, 0.6391], ["Sn", "2a", 0.7014, 0, 0.3718], ["Sn", "2a", 0.776, 0, 0.0972]], "relaxed_in": "r²SCAN", "starting_structure": "a calculated one from the Alexandria database", "slab": {"atoms": 12, "thickness_A": 13.0, "surface_cell": {"a": 4.65, "b": 7.15, "gamma": 109.0}}}, "ground_state": {"method": "r²SCAN", "program": "dft", "energy_above_hull_meV_per_atom": 18, "magnetic_order": "none"}, "notes_on_the_results": {"notes": ["Relaxing moves Ga atoms by up to 1.3 Å, so the values are of a face that has rearranged, and may no longer end as it was cut.", "Another cut of this face gives 0.43 J/m², as the mean of its two sides."]}, "run_times": {"this_property": ["The learned potential PET-OMat, first guess at the structure, which DFT may not use (6 atoms): 7 s on 4 vCPUs (AMD EPYC).", "The learned potential PET-OMat, screening and relaxations of candidate slabs, 4 runs (at most 112 atoms): from 34 s (1 face) to 2.6 min (14 faces) on 16 vCPUs (AMD EPYC), summing to 5.2 min.", "r²SCAN relaxation in a fixed cell, 6 runs (cell with vacuum): from 30 s (12 atoms, 64 k-points, 5 steps) to 2.6 min (36 atoms, 20 k-points, 6 steps) on 16 vCPUs (Intel Xeon), summing to 6.0 min.", "r²SCAN single point, 10 runs: from 21 s (12 atoms, 144 k-points, cell with vacuum) to 95 s (36 atoms, 42 k-points, cell with vacuum) on 16 vCPUs (Intel Xeon), summing to 9.7 min.", "Together these used 5.6 vCPU-hours.", "These runs were for 6 cuts of its faces together."]}}